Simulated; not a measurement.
{"formula": "LaIr2Sn2", "space_group": "P2_1/m", "property": "Mössbauer parameters", "of": {"nucleus": "193Ir"}, "method": {"name": "r²SCAN", "program": "dft", "known_error": "These runs use's own PAW data, which differ from the ground state's."}, "notes": ["Spin–orbit coupling is left out, which can move the gradients at and beside Ir and Sn. In our tests it moved some heavy elements' by next to nothing, and Bi's in Bi₂Se₃ by over half."], "caution": "The crystal's structure or ground state is in some doubt; see the notes after the results.", "values": {"sites": {"Ir1": {"isomer_shift_mm_per_s": 0.18, "quadrupole_splitting_mm_per_s": -0.76, "Vzz_1e21_V_per_m2": -4.72, "asymmetry": 0.51, "Vzz_axis": "along c (towards a neighbouring Sn)"}, "Ir2": {"isomer_shift_mm_per_s": 0.4, "quadrupole_splitting_mm_per_s": 3.07, "Vzz_1e21_V_per_m2": 19.0, "asymmetry": 0.56, "Vzz_axis": "towards a neighbouring La"}}, "mean_isomer_shift_mm_per_s": 0.29}, "structure": {"cell": {"a": 4.694, "b": 4.52, "c": 10.543, "beta": 95.29}, "sites": [["La", "2e", 0.2064, 0.25, 0.2529], ["Ir", "2e", 0.2815, 0.25, 0.6318], ["Ir", "2e", 0.851, 0.25, 0.0043], ["Sn", "2e", 0.3296, 0.25, 0.8803], ["Sn", "2e", 0.7544, 0.25, 0.5033]], "relaxed_in": "r²SCAN", "starting_structure": "a calculated one from the Alexandria database"}, "ground_state": {"method": "r²SCAN", "program": "dft", "energy_above_hull_meV_per_atom": 19, "magnetic_order": "none"}, "notes_on_the_results": {"notes": ["The parameters are for atoms at rest. Velocities are for the γ ray of 73 keV. The splitting has the sign of eQVzz, for the ground level's tabulated quadrupole moment Q of +751 mb (Stone, IAEA, INDC(NDS)-0833, 2021). A site's number counts its element's sites in the structure's order.", "By Löwdin's projections in the DFT code, Ir1's d orbitals hold 8.23 electrons, and dxy + dx²−y² − (dxz + dyz)/2 − dz² is −0.05, with z along the axis of Vzz; Ir2's d orbitals hold 8.15 electrons, and dxy + dx²−y² − (dxz + dyz)/2 − dz² is −0.13, with z along the axis of Vzz. These counts move charge from anions to cations, so they compare only between sites with like neighbours, and to about 0.03 electron. A positive imbalance makes Vzz more positive, but uneven p orbitals, which aren't counted, often outweigh it.", "The isomer shift is against Ir metal, from the density at the nucleus by a straight line that is fitted to the measured shifts of 7 sites. So few sites make the known error itself unsure, and five of them are complex ions, which we calculated in salts of our own choice.", "The remaining notes are on the crystal's structure and ground state.", "The crystal lies 19 meV per atom above another structure of this formula, one built by analogy with a form of LaIr₂Ge₂, in space group P4/nmm."]}, "run_times": {"this_property": ["r²SCAN single point with electric field gradients (10 atoms, 1,872 k-points): 91 s on 16 vCPUs (Intel Xeon).", "r²SCAN single point with electric field gradients on a coarser k-mesh as a check (10 atoms, 864 k-points): 78 s on 4 vCPUs (Intel Xeon).", "r²SCAN single point (10 atoms, 432 k-points): 20 s on 16 vCPUs (Intel Xeon).", "Together these used 35 vCPU-minutes."]}}